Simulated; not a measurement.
{"formula": "Yb2Fe17", "space_group": "P6_3/mmc", "property": "Mössbauer parameters", "of": {"nucleus": "57Fe"}, "method": {"name": "r²SCAN", "program": "dft", "known_error": ""}, "notes": ["The parameters are for atoms at rest. Velocities are for the γ ray of 14.41 keV. The splitting has the sign of eQVzz, for the excited level's tabulated quadrupole moment Q of +160 mb (Stone, IAEA, INDC(NDS)-0833, 2021). A site's number counts its element's sites in the structure's order.", "The isomer shift is against α-iron, at room temperature, from the density at the nucleus by a straight line that is fitted to the measured shifts of 37 sites. A negative field opposes the moment. The field's orbital and dipolar parts are left out.", "Spin–orbit coupling is left out, which can move the gradients at and beside Yb. In our tests it moved some heavy elements' by next to nothing, and Bi's in Bi₂Se₃ by over half.", "The gradients are those of the magnetic state, whose order, uneven filling of the orbitals or slight distortion can give a site a gradient or an asymmetry that the structure's symmetry forbids.", "The remaining notes are on the crystal's structure and ground state.", "r²SCAN binds trivalent Yb too weakly, by about 0.6 eV for each Yb atom beyond its usual error, and divalent YbCl₂ by 0.4, in our tests against measurement. It also puts Yb's filled 4f levels too high, which narrows the gap of a compound of divalent Yb or closes it. r²SCAN puts the magnetic metals Cr, Fe and Co too low in energy beside many of their compounds, so one that has been made can seem unstable, most of all where that element is among its competing phases.", "r²SCAN can give a metal moments that are too large, or that the real one lacks, and can choose the wrong order."], "caution": "Some of these results are doubtful; see the notes after them.", "structure": {"cell": {"a": 8.503, "c": 8.32}, "sites": [["Yb", "2b", 0, 0, 0.25], ["Yb", "2c", "1/3", "2/3", 0.25], ["Fe", "4f", "1/3", "2/3", 0.605], ["Fe", "6g", 0.5, 0, 0], ["Fe", "12j", 0.3749, 0.046, 0.25], ["Fe", "12k", 0.1659, 0.3318, 0.0217]], "relaxed_in": "r²SCAN", "starting_structure": "a calculated one from the Materials Project"}, "values": {"sites": {"Fe1": {"isomer_shift_mm_per_s": 0.12, "quadrupole_splitting_mm_per_s": 0.05, "Vzz_1e21_V_per_m2": 0.28, "asymmetry": 0, "Vzz_axis": "along c (towards a neighbouring Fe)", "contact_hyperfine_field_T": -33.8, "spin_moment_in_atomic_sphere_μB": 2.92}, "Fe2": {"isomer_shift_mm_per_s": -0.15, "quadrupole_splitting_mm_per_s": 0.61, "Vzz_1e21_V_per_m2": 3.48, "asymmetry": 0.59, "Vzz_axis": "at 74° to its shortest bond (to Fe)", "contact_hyperfine_field_T": -36.9, "spin_moment_in_atomic_sphere_μB": 2.62}, "Fe3": {"isomer_shift_mm_per_s": -0.06, "quadrupole_splitting_mm_per_s": 0.78, "Vzz_1e21_V_per_m2": 4.44, "asymmetry": 0.58, "Vzz_axis": "at right angles to c", "contact_hyperfine_field_T": -32.2, "spin_moment_in_atomic_sphere_μB": 2.82}, "Fe4": {"isomer_shift_mm_per_s": -0.09, "quadrupole_splitting_mm_per_s": -1.23, "Vzz_1e21_V_per_m2": -7.34, "asymmetry": 0.12, "Vzz_axis": "at right angles to c", "contact_hyperfine_field_T": -27.2, "spin_moment_in_atomic_sphere_μB": 2.83}}, "mean_isomer_shift_mm_per_s": -0.06}, "ground_state": {"method": "r²SCAN", "program": "dft", "energy_above_hull_meV_per_atom": 58, "magnetic_order": "ferromagnetic"}, "notes_on_the_results": {"notes": ["At Fe1, a coarser mesh of k-points changes the quadrupole splitting by 0.01 mm/s.", "By Löwdin's projections, Fe2's d orbitals hold 6.82 electrons, and dxy + dx²−y² − (dxz + dyz)/2 − dz² is +0.01, with z along the axis of Vzz; Fe3's d orbitals hold 6.74 electrons, and dxy + dx²−y² − (dxz + dyz)/2 − dz² is +0.11, with z along the axis of Vzz; Fe4's d orbitals hold 6.73 electrons, and dxy + dx²−y² − (dxz + dyz)/2 − dz² is −0.15, with z along the axis of Vzz. These counts move charge from anions to cations, so they compare only between sites with like neighbours, and to about 0.03 electron. A positive imbalance makes Vzz more positive, but uneven p orbitals, which aren't counted, often outweigh it."]}, "run_times": {"this_property": ["r²SCAN single point with electric field gradients, 2 runs (38 atoms, spin-polarised): 6.3 min (5×5×5 k-mesh) and 8.4 min (252 k-points) on 16 vCPUs (Intel Xeon).", "r²SCAN single point (38 atoms, 6×6×6 k-mesh, spin-polarised): 15 min on 16 vCPUs (Intel Xeon).", "Together these used 7.9 vCPU-hours."]}}